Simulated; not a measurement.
{"material": "amorphous Ta₅₈Ga₄₂ oxide", "family": "optical oxide films and glasses", "design": {"base": "Ta", "second": "Ga", "second_percent": 42, "third": null, "third_percent": 0, "fourth": null, "fourth_percent": 0}, "nominal_atomic_percent": {"Ga": 13.64, "O": 67.53, "Ta": 18.83}, "method": "One cell of this glass, which learned potentials quenched from the melt and DFT then relaxed. One cell's values scatter about the glass's. Springs kept the hot anions from pairing. So fast a quench leaves more disorder than a real glass has, and the composition may really crystallise or unmix. VASP then calculated the cells in r²SCAN+rVV10 at one k-point, without spin. A learned potential proposes how the ions follow a strain or a field, and directions in which it slides are pinned. That can leave one cell's modulus a fifth too high. The moduli are Voigt's averages, an upper bound. Neighbours are counted within 1.32 times the cation's usual distance to its three nearest anions, and their means are over the cations. The mean bond length averages each kind of bond's median. The formation energy is from the elements' crystals and molecules, with no correction. The electrons' responses are plain r²SCAN's. The spectrum is of independent electrons on a finer mesh, with the empty bands raised by HSE06's shift. Tauc's line is fitted where α is 30,000 to 200,000 per cm, and no gap is given where it ends well below the cells' lowest transitions. The index is at 633 nm, from ε∞ in a finite field, with that spectrum's dispersion.", "check_against_measurements": {"summary": "Against measurements on dense films and bulk glasses of oxides and oxynitrides, this method's mean error, and its root-mean-square error in a change, were: density 1% low and 5% (45 cases); Young's modulus 18% low and 21% (29 cases); index 1% high and 3% (34 cases); dielectric constant κ 3% low and 37% (76 cases); Tauc gap 13% low and 23% (31 cases, and 1 with no value). Over amorphous materials of all sorts, they were 1% high and 2% for 50 bond lengths, and 1% high and 13% for 53 coordination numbers. No formation energy or thermal conductivity was compared.", "properties": {"density": {"bar": "met", "least_change_taken_as_resolved": "12%"}, "Young's modulus": {"bar": "missed, with an error in a change of 21% (23% among films), against a bar of 11% and 64% for predicting no change", "least_change_taken_as_resolved": "26%"}, "refractive index": {"bar": "missed, with an error in a change of 4.1% among films, against a bar of 3.5% and 19% for predicting no change", "least_change_taken_as_resolved": "7%"}, "dielectric constant κ": {"bar": "missed, with an error in a change of 37% (45% among films), against a bar of 15% and 90% for predicting no change", "least_change_taken_as_resolved": "57%"}, "Tauc gap": {"bar": "missed, with an error in a change of 23%, against a bar of 9% and 39% for predicting no change", "least_change_taken_as_resolved": "26%"}, "mean bond length": {"bar": "missed, with an error in a change of 2.7% among films, against a bar of 2% and 22% for predicting no change", "least_change_taken_as_resolved": "4%"}, "mean coordination number": {"bar": "missed, with an error in a change of 13% (15% among films), against a bar of 10% and 69% for predicting no change", "least_change_taken_as_resolved": "17%"}}}, "atoms_in_the_cell": {"Ga": 13, "O": 67, "Ta": 19}, "density_g_per_cm3": 6.634, "youngs_modulus_gpa": 80.376, "mean_coordination": 5.125, "mean_bond_length_angstrom": 1.936, "formation_energy_ev_per_atom": -2.65, "bulk_modulus_gpa": 56.665, "shear_modulus_gpa": 31.805, "failures": [], "structure_from_the_learned_potential": {"cubic_cell_side_angstrom": 11.168, "positions_angstrom": {"Ga": [[8.465, 2.45, 2.621], [6.628, 2.394, 9.042], [9.36, 8.323, 10.368], [2.877, 1.255, 11.132], [10.481, 6.683, 8.408], [8.589, 11.12, 4.292], [11.101, 0.965, 4.727], [7.301, 7.659, 1.659], [11.047, 6.67, 3.316], [11.158, 10.739, 11.056], [0.924, 9.286, 2.773], [3.548, 8.014, 10.007], [6.186, 4.967, 6.95]], "O": [[4.406, 4.966, 7.508], [1.931, 4.668, 6.174], [6.048, 3.825, 10.073], [6.343, 7.844, 6.065], [8.067, 5.165, 6.289], [3.084, 3.022, 10.613], [8.538, 8.645, 0.749], [2.6, 0.286, 7.83], [6.901, 6.426, 0.339], [10.025, 10.719, 5.371], [3.754, 9.728, 9.218], [10.707, 7.064, 10.214], [1.458, 0.405, 10.323], [3.188, 7.768, 7.922], [1.918, 8.163, 10.688], [1.356, 2.273, 4.005], [1.437, 2.879, 8.553], [1.505, 7.498, 2.417], [1.714, 9.542, 6.146], [9.501, 6.184, 4.215], [9.538, 1.536, 3.818], [10.358, 4.991, 7.833], [5.878, 5.438, 5.12], [2.583, 1.646, 1.742], [0.941, 11.016, 3.612], [7.771, 3.854, 3.534], [8.87, 3.699, 9.29], [8.773, 7.574, 8.756], [0.327, 7.61, 7.24], [0.615, 1.71, 6.313], [4.406, 0.321, 0.068], [10.173, 3.662, 5.617], [7.413, 0.996, 2.148], [6.636, 6.228, 8.332], [4.325, 6.336, 10.143], [4.462, 7.412, 2.739], [0.024, 8.381, 4.283], [10.578, 1.356, 9.33], [3.695, 1.068, 4.896], [0.079, 3.381, 10.827], [6.463, 9.337, 2.048], [5.0, 9.182, 4.283], [10.906, 10.663, 7.658], [1.656, 5.445, 0.326], [4.673, 0.028, 2.913], [8.798, 3.191, 1.008], [9.09, 8.391, 6.346], [4.595, 8.821, 0.266], [9.788, 10.062, 9.89], [4.704, 10.234, 6.517], [2.725, 9.956, 2.463], [3.595, 6.851, 5.497], [6.943, 0.336, 4.971], [5.616, 0.88, 8.823], [8.115, 1.352, 9.654], [6.98, 3.347, 7.476], [6.972, 6.848, 3.311], [0.143, 9.364, 1.085], [0.714, 5.059, 3.744], [1.92, 5.494, 8.787], [8.84, 9.978, 2.92], [9.108, 1.784, 7.218], [9.712, 0.645, 0.649], [10.369, 6.679, 1.605], [7.92, 10.229, 7.611], [6.203, 8.907, 8.897], [6.982, 10.564, 10.954]], "Ta": [[3.13, 9.693, 7.331], [0.969, 1.154, 8.087], [2.687, 0.681, 3.253], [5.151, 7.207, 4.582], [9.544, 2.551, 10.616], [1.688, 4.086, 10.116], [7.869, 5.466, 4.36], [6.026, 5.682, 10.056], [5.411, 10.584, 9.944], [8.191, 10.704, 1.293], [5.18, 11.011, 4.809], [10.838, 9.0, 6.079], [4.559, 9.199, 2.087], [2.908, 5.943, 7.23], [9.178, 0.22, 8.343], [7.392, 8.327, 7.58], [9.063, 3.757, 7.269], [0.777, 3.779, 5.014], [0.832, 7.099, 0.636]]}}, "structure_relaxed_by_dft": {"cubic_cell_side_angstrom": 11.068, "positions_angstrom": {"Ga": [[8.388, 2.4, 2.506], [6.533, 2.317, 9.004], [9.365, 8.155, 10.321], [3.086, 1.131, 11.051], [10.451, 6.519, 8.299], [8.466, 10.99, 4.206], [10.898, 0.969, 4.779], [7.012, 7.642, 1.563], [10.801, 6.669, 3.237], [0.118, 10.834, 10.879], [0.827, 9.305, 2.75], [3.545, 7.91, 9.966], [5.979, 4.875, 6.813]], "O": [[4.22, 4.947, 7.418], [1.776, 4.667, 6.138], [6.002, 3.761, 10.025], [6.317, 7.815, 5.905], [7.86, 5.078, 6.144], [3.291, 2.871, 10.452], [8.47, 8.448, 0.786], [2.697, 0.36, 7.67], [6.861, 6.322, 0.284], [9.84, 10.589, 5.426], [3.712, 9.687, 9.217], [10.849, 7.06, 10.054], [1.628, 0.421, 10.105], [3.139, 7.721, 7.982], [2.031, 8.2, 10.915], [1.349, 2.327, 3.94], [1.593, 2.878, 8.446], [1.362, 7.522, 2.391], [1.727, 9.429, 6.164], [9.197, 6.184, 4.004], [9.44, 1.507, 3.76], [10.254, 4.877, 7.603], [5.651, 5.422, 5.013], [2.463, 1.626, 1.65], [0.917, 10.95, 3.744], [7.524, 3.732, 3.421], [8.736, 3.712, 9.128], [8.736, 7.359, 8.757], [0.449, 7.376, 7.079], [0.573, 1.76, 6.282], [4.379, 10.95, 0.398], [9.923, 3.583, 5.425], [7.584, 0.84, 1.963], [6.532, 6.165, 8.157], [4.232, 6.16, 10.063], [4.238, 7.513, 2.643], [11.021, 8.341, 4.268], [10.548, 1.365, 9.217], [3.615, 1.121, 4.954], [0.176, 3.455, 10.623], [6.358, 9.3, 2.156], [4.796, 9.211, 4.219], [10.862, 10.487, 7.681], [1.908, 5.254, 0.475], [4.585, 0.2, 2.917], [8.76, 3.309, 0.968], [9.075, 8.21, 6.419], [4.862, 8.567, 0.181], [9.639, 10.017, 9.989], [4.787, 10.136, 6.526], [2.618, 9.979, 2.45], [3.458, 6.906, 5.476], [6.875, 0.447, 4.91], [5.483, 0.814, 9.057], [8.094, 1.351, 9.586], [6.793, 3.248, 7.382], [6.663, 6.749, 3.187], [10.89, 9.672, 1.207], [0.601, 5.089, 3.695], [1.84, 5.486, 8.787], [8.877, 9.811, 2.912], [8.965, 1.719, 7.111], [9.858, 0.92, 0.606], [10.33, 6.495, 1.444], [7.856, 10.057, 7.625], [6.164, 8.722, 8.834], [7.109, 10.396, 10.922]], "Ta": [[3.195, 9.637, 7.334], [1.057, 1.178, 8.029], [2.596, 0.791, 3.261], [4.969, 7.244, 4.415], [9.513, 2.64, 10.495], [1.887, 4.009, 10.036], [7.603, 5.369, 4.216], [5.968, 5.601, 9.92], [5.536, 10.243, 9.973], [8.594, 10.503, 1.17], [5.106, 11.005, 4.811], [10.83, 8.921, 6.08], [4.488, 9.367, 1.945], [2.741, 5.977, 7.135], [9.101, 0.202, 8.267], [7.372, 8.112, 7.462], [8.877, 3.686, 7.119], [0.663, 3.782, 4.94], [0.958, 6.844, 0.626]]}}, "run_times": ["melt and quench on the learned potential PET-MAD-S 1.6, 5 runs (98 to 99 atoms): 7,980 to 10,892 s each on 4 vCPUs (AMD EPYC).", "r²SCAN+rVV10 relaxation in VASP, 6 runs (98 to 99 atoms): 899 to 3,610 s each on 16 vCPUs (AMD EPYC, Intel Xeon).", "r²SCAN response to a field in VASP, 4 runs (98 to 99 atoms): 2,149 to 3,326 s each on 16 vCPUs (AMD EPYC).", "r²SCAN+rVV10 force constants in VASP, 4 runs (98 to 99 atoms): 1,285 to 1,886 s each on 16 vCPUs (AMD EPYC).", "r²SCAN+rVV10 elastic constants in VASP, 6 runs (98 to 99 atoms): 1,029 to 2,444 s each on 16 vCPUs (AMD EPYC).", "HSE06 levels in VASP, 4 runs (98 to 99 atoms): 239 to 566 s each on 16 vCPUs (AMD EPYC, Intel Xeon).", "r²SCAN optical spectrum in VASP, 4 runs (98 to 99 atoms): 518 to 946 s each on 16 vCPUs (AMD EPYC, Intel Xeon).", "melt and quench on the learned potential PET-MAD-S 1.6 (with VASP's single points, to correct its pressure) (99 atoms): 8,889 s on 4 vCPUs (AMD EPYC)."]}